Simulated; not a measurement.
{"formula": "ScSeCl", "space_group": "P4_2/mmc", "property": "relaxed structure and formation energy", "method": {"name": "r²SCAN+rVV10", "program": "dft"}, "notes": ["A learned potential took the relaxation's first steps, and DFT finished it. No distortion of lower symmetry was looked for, except any that an order of spins or orbitals brings, so the crystal may be unstable against one.", "The hull is built from a list of measured and predicted phases of these elements, in the same method. Most of those were relaxed by a learned potential and then loosely by DFT, which in a few left the potential's cell as it was.", "In our tests the cohesive energies of 22 transition metals missed by 0.4 eV per atom on average, and a compound carries its elements' errors in proportion.", "The gap in r²SCAN+rVV10 is typically 20 to 30% too narrow, by our tests."], "structure": {"cell": {"a": 7.522, "c": 5.365}, "sites": [["Sc", "4j", 0.2587, 0, 0], ["Se", "4l", 0.2481, 0, 0.5], ["Cl", "4k", 0.2286, 0.5, 0.5]], "relaxed_in": "r²SCAN+rVV10", "before_relaxation": {"source": "a calculated one from the Alexandria database", "space_group": "P4_2/mmc", "cell": {"a": 7.659, "c": 5.412}, "sites": [["Sc", "4j", 0.2578, 0, 0], ["Se", "4l", 0.2442, 0, 0.5], ["Cl", "4k", 0.2222, 0.5, 0.5]]}}, "values": {"formation_energy_eV_per_atom": -2.195, "energy_above_hull_meV_per_atom": 19, "cohesive_energy_eV_per_atom": 4.94, "band_gap_eV": 1.45, "gap_is_direct": false, "least_direct_gap_eV": 1.5, "density_g_per_cm3": 3.49, "volume_Å3_per_atom": 25.3, "magnetic_order": "none", "dimensions_of_bonding": 3, "is_polar": false, "nearest_neighbours_Å": {"Sc–Cl": 2.5, "Sc–Se": 2.68}, "neighbours": {"Sc": "2 Cl at 2.50 Å and 4 Se (2 at 2.68 and 2 at 2.70 Å) [ScCl₂Se₄ octahedron]", "Se": "4 Sc (2 at 2.68 and 2 at 2.70 Å)", "Cl": "2 Sc at 2.50 Å (93° apart)"}, "shortest_distances_of_other_pairs_Å": {"Sc–Sc": 3.63}, "lowest_mixture_of_other_formulas": [{"formula": "Sc2Se3", "space_group": "Fddd", "share_of_atoms": 0.556, "formation_energy_eV_per_atom": -1.976, "structure_is_from": "the Materials Project"}, {"formula": "ScCl3", "space_group": "R-3", "share_of_atoms": 0.444, "formation_energy_eV_per_atom": -2.51, "structure_is_from": "the Materials Project"}], "energy_above_that_mixture_meV_per_atom": 19}, "notes_on_the_results": {"notes": ["Through its 4 Se and 2 Cl, Sc shares edges with 6 Sc, and corners with 2 Sc (Sc–Se–Sc 177°).", "The formation energy is relative to hcp Sc (ferromagnetic in r²SCAN+rVV10, unlike the real metal; the moments lower that metal by about 40 meV per Sc atom), trigonal Se and Cl₂ molecules.", "Another structure of this formula, one from Alexandria in space group Pmmn, lies 6 meV per atom below the crystal. That structure has a formation energy of −2.201 eV per atom and 24.7 Å³ per atom, and is listed with 6 atoms in its primitive cell. On its own mesh of k-points, that structure's gap is 1.7 eV in r²SCAN+rVV10.", "No moments survive from a start with parallel spins.", "The band gap is indirect, from X to Γ. The least direct gap lies at Γ."], "on_the_method": {"known_error": "On compounds with a large volume per atom in our tests, it missed measured formation enthalpies by 0.06 eV per atom and volumes by 1.7% on average. Its competing phases and elements may have used any of our builds. Put on one zero, their energies agreed within 0.13 meV per atom in nine of ten, but about one magnetic run in fifty ended in another state."}}, "run_times": {"relaxation_and_ground_state": ["The learned potential PET-MAD, first guess at the structure, which DFT may not use (12 atoms): 13 s on 4 vCPUs (AMD EPYC).", "r²SCAN+rVV10 single point, 2 runs (12 atoms): 12 s (175 k-points) and 13 s (45 k-points, spin-polarised) on 4 vCPUs (Intel Xeon).", "r²SCAN+rVV10 relaxation (12 atoms, 45 k-points, 5 steps): 15 s on 4 vCPUs (Intel Xeon).", "r²SCAN+rVV10 single point with band energies (12 atoms, 45 k-points, bands at 39 k-points): 7 s on 16 vCPUs (Intel Xeon).", "r²SCAN+rVV10 single point with band energies (12 atoms, 45 k-points, bands at 7 k-points): 14 s on 4 vCPUs (Intel Xeon).", "Together these used 6.3 vCPU-minutes."]}}